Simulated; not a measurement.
{"formula": "BaMg11Pd", "space_group": "C2/m", "property": "orbital make-up of the electronic states", "method": {"name": "r²SCAN, with Löwdin's projections of the states", "program": "our DFT code", "known_error": "In our tests on 61 crystals, our DFT code and VASP agreed within 0.05 eV on a centre and 1 point on a share nine times in ten, but another choice of orbitals often changes a share by 10 to 60% of itself, and typically moves a centre by 0.1 eV, or by 0.3 for an early metal's d and 0.7 for a metal's p."}, "notes": ["Our DFT code projects the states on free atoms' orbitals, made orthogonal by Löwdin's method, and our own script averages over energy, so counts and shares are approximate.", "A shell's centre is the mean energy of the middle 80% of its filled states, over all its element's atoms, and its marks are the means around their 10% and 90% points. Its count includes its share of the bonds, so a formally empty shell has one too.", "Energies are from the Fermi level, and states are counted down to −12 eV, or −17 for Ba 5p. A shell may have gaps between its marks, so its centre is a mean and needn't be a level. Weight in a distant band can pull a mark far out, and the centre too.", "Densities of states are of both spins, and are converged to about 5%, except beside narrow peaks and in dips. Those at the Fermi level are averaged over about 0.1 eV, so beside a steep edge they take in its tail.", "The empty d shell of Ba is projected on for the shares, and not for the counts.", "The d shell of Ba is wide enough to take in part of the neighbours' states, so its weight at the Fermi level can be too high.", "These states are calculated without spin–orbit coupling, which would split Ba 5p."], "caution": "Some of these results are doubtful; see the notes after them.", "values": {"filled_shells": {"Ba 5p": {"electrons_per_atom": 6.0, "centre_eV": -13.61, "lower_mark_eV": -13.7, "upper_mark_eV": -13.6}, "Pd 4d": {"electrons_per_atom": 9.7, "centre_eV": -2.96, "lower_mark_eV": -3.5, "upper_mark_eV": -2.1}}, "states_at_the_fermi_level_per_eV_per_atom": 0.52, "mean_states_per_eV_per_atom_in_ranges_from_the_fermi_level": {"−1.5 to 0 eV": 0.46, "−0.3 to 0 eV": 0.53, "0 to 0.3 eV": 0.44, "0 to 1.5 eV": 0.38}, "shares_at_the_fermi_level_percent": {"Ba 5d": 23, "Pd 4d": 3, "the rest": 74}, "states_at_the_fermi_level_per_eV_per_atom_of_its_element": {"Ba 5d": 1.57, "Pd 4d": 0.17}}, "structure": {"cell": {"a": 5.722, "b": 14.722, "c": 7.812, "beta": 108.76}, "sites": [["Ba", "2a", 0, 0, 0], ["Mg", "2c", 0, 0, 0.5], ["Mg", "4e", 0.25, 0.25, 0], ["Mg", "8j", 0.0972, 0.3935, 0.2356], ["Mg", "8j", 0.1786, 0.1734, 0.3627], ["Pd", "2d", 0, 0.5, 0.5]], "relaxed_in": "r²SCAN", "starting_structure": "a calculated one from the Alexandria database"}, "ground_state": {"method": "r²SCAN", "program": "our DFT code", "energy_above_hull_meV_per_atom": 34, "magnetic_order": "none"}, "notes_on_the_results": {"notes": ["Within 1.5 eV of the Fermi level the density of states, per eV and atom and averaged over about 0.1 eV, is highest (0.55) at −0.10 eV. Within 1.5 eV of the Fermi level it is lowest (0.28) at +1.00 eV.", "The rest of the states lies in shells that aren't named, such as most elements' outer s, or in no orbital, as between the atoms. At the Fermi level it is so large that the named shells are a poor description. Most metals' empty p shells aren't projected on, so their neighbours' counts and shares take in part of that weight."]}, "run_times": {"this_property": ["Our DFT code, r²SCAN single point with density of states, 2 runs (13 atoms, 245 k-points, 1,521-point k-mesh for the density of states): 62 to 64 s each on 16 vCPUs (AMD EPYC).", "Of these, the runs added for the analysis of the shells (methods run: r²SCAN) used 17 vCPU-minutes.", "Of these, the runs added for the analysis of the Fermi level (methods run: r²SCAN) used 17 vCPU-minutes.", "A calculation may also rest on runs that weren't added for it."]}}